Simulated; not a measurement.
{"formula": "SrFeRuO6", "space_group": "P312", "property": "infrared spectrum", "method": {"name": "r²SCAN+U (U = 2.5 eV on Fe), from the harmonic vibrations at Γ and the Born charges, with those charges from Berry phases, and with the electronic permittivity in HSE06", "program": "dft", "known_error": "In our tests of r²SCAN on 200 measured infrared and Raman lines of 41 crystals, half of the frequencies were within 1.6% and nine in ten within 7%, soft ones worst, but no intensity was compared with a measurement; none of those tests was on a magnet."}, "notes": ["In our tests HSE06's electronic permittivity was 5% below the measured one in MnO, and 7 to 25% below PBEsol+U's in four oxides.", "By symmetry, the optical modes are 3A1, seen in Raman spectra alone; 5A2, seen in infrared spectra alone; and 8E, seen in both Raman and infrared spectra.", "Only a few kinds of bond are examined in naming a mode's motion, so it may also stretch others.", "The lines are at their harmonic, transverse frequencies. Stability away from Γ wasn't calculated. Intensities are areas, averaged over directions and for a mole of the formula as it's written. A relative one has the largest as 100, and is null where symmetry forbids the line. Brackets give the direction of the field that is absorbed. Only the main shares of the kinetic energy are given.", "The remaining notes are on the crystal's structure and ground state.", "r²SCAN+U can choose the wrong magnetic order, or give one to a crystal that really has none."], "caution": "The crystal's structure or ground state is in some doubt; see the notes after the results.", "values": {"infrared_active_lines": 13, "strongest_line_cm-1": 459, "its_intensity_km_per_mol": 8205, "total_intensity_km_per_mol": 11359, "highest_polar_longitudinal_frequency_cm-1": 689, "lines": [{"frequency_cm-1": 125, "symmetry": "E (⊥ c)", "relative_intensity": 3, "raman_active": true, "kinetic_energy": "Sr 73%"}, {"frequency_cm-1": 135, "symmetry": "A2 (∥ c)", "relative_intensity": 2, "raman_active": false, "kinetic_energy": "Sr 55%, O 38%"}, {"frequency_cm-1": 185, "symmetry": "A2 (∥ c)", "relative_intensity": 0, "raman_active": false, "kinetic_energy": "Ru 56%, Fe 30%"}, {"frequency_cm-1": 221, "symmetry": "E (⊥ c)", "relative_intensity": 0, "raman_active": true, "kinetic_energy": "O 95%"}, {"frequency_cm-1": 265, "symmetry": "A2 (∥ c)", "relative_intensity": 0, "raman_active": false, "kinetic_energy": "O 64%, Fe 23%"}, {"frequency_cm-1": 313, "symmetry": "E (⊥ c)", "relative_intensity": 16, "raman_active": true, "kinetic_energy": "O 80%, Ru 17%"}, {"frequency_cm-1": 316, "symmetry": "A1", "relative_intensity": null, "raman_active": true, "kinetic_energy": "O 100%"}, {"frequency_cm-1": 366, "symmetry": "E (⊥ c)", "relative_intensity": 0, "raman_active": true, "kinetic_energy": "Fe 52%, Ru 26%, O 22%"}, {"frequency_cm-1": 459, "symmetry": "E (⊥ c)", "relative_intensity": 100, "raman_active": true, "kinetic_energy": "O 84%", "motion": "stretches Fe–O and Ru–O"}, {"frequency_cm-1": 487, "symmetry": "E (⊥ c)", "relative_intensity": 7, "raman_active": true, "kinetic_energy": "O 92%", "motion": "stretches Fe–O"}, {"frequency_cm-1": 501, "symmetry": "A2 (∥ c)", "relative_intensity": 0, "raman_active": false, "kinetic_energy": "O 94%", "motion": "stretches Fe–O"}, {"frequency_cm-1": 554, "symmetry": "E (⊥ c)", "relative_intensity": 0, "raman_active": true, "kinetic_energy": "O 99%", "motion": "stretches Ru–O"}, {"frequency_cm-1": 581, "symmetry": "A2 (∥ c)", "relative_intensity": 8, "raman_active": false, "kinetic_energy": "O 68%, Fe 19%", "motion": "stretches Ru–O"}, {"frequency_cm-1": 612, "symmetry": "A1", "relative_intensity": null, "raman_active": true, "kinetic_energy": "O 100%", "motion": "stretches Fe–O"}, {"frequency_cm-1": 619, "symmetry": "E (⊥ c)", "relative_intensity": 0, "raman_active": true, "kinetic_energy": "O 88%", "motion": "stretches Ru–O"}, {"frequency_cm-1": 676, "symmetry": "A1", "relative_intensity": null, "raman_active": true, "kinetic_energy": "O 100%", "motion": "stretches Ru–O"}]}, "structure": {"cell": {"a": 5.055, "c": 5.324}, "sites": [["Sr", "1a", 0, 0, 0], ["Fe", "1d", "1/3", "2/3", 0.5], ["Ru", "1f", "2/3", "1/3", 0.5], ["O", "6l", 0.3749, -0.0121, 0.6965]], "relaxed_in": "r²SCAN+U (U = 2.5 eV on Fe)", "starting_structure": "a calculated one from the Alexandria database"}, "ground_state": {"method": "r²SCAN+U", "program": "dft", "energy_above_hull_meV_per_atom": 74, "magnetic_order": "antiferromagnetic"}, "notes_on_the_results": {"notes": ["The Born charges, as means over directions and each element's atoms, are 2.93 for Sr, 5.09 for Fe, 5.77 for Ru and −2.30 for O. A line's dipole needn't follow from the mean Born charges, since their principal values run from 2.51 to 3.77 for Sr, from 1.70 to 6.78 for Fe, from 2.17 to 7.57 for Ru and from −4.31 to −0.77 for O.", "The remaining notes are on the crystal's structure and ground state.", "The crystal has moments on Ru, which has no U, and in our tests on such compounds the gap in r²SCAN+U was typically a third of HSE06's.", "The ground state leaves out spin–orbit coupling, which is strong on Ru, and can change or remove the moments, and with them the order and any gap."]}, "run_times": {"this_property": ["r²SCAN+U finite-difference Γ-point phonons with their ground state (18 atoms, 256 k-points, spin-polarised): 6.1 min on 16 vCPUs (AMD EPYC).", "r²SCAN+U single point with Berry-phase polarisation, 10 runs (18 atoms, 256 k-points, spin-polarised): 13 to 64 s each on 16 vCPUs, summing to 8.2 min.", "HSE06 single point (18 atoms, 48 k-points, spin-polarised): 44 s on 16 vCPUs (AMD EPYC).", "HSE06 DFPT permittivity and Born charges with their ground state (18 atoms, 48 k-points, further k-points of its own for the field's response, spin-polarised): 4.6 min on 32 vCPUs (AMD EPYC).", "Together these used 6.4 vCPU-hours."]}}